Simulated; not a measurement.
{"formula": "Mn2P", "space_group": "Pnma", "property": "magnetic ground state among collinear orders", "method": {"name": "r²SCAN", "program": "dft", "known_error": "On metals of V to Ni other than oxides and halides in our tests, it told rightly whether a magnet has a net moment or is an antiferromagnet in 82 of 96, made strong magnets' net moments 14% too large on average, and gave moments to 13 of 22 that have no magnetic order. Its competing phases and elements may have used any of our builds. Put on one zero, their energies agreed within 0.13 meV per atom in nine of ten, but about one magnetic run in fifty ended in another state."}, "notes": ["The moments are spins alone, and a site's is that within a sphere whose radius is about 0.4 of its atom's shortest bond.", "A label such as Mn1 counts that element's sites, in the structure's order.", "Moments that are too large can reverse the polarisation's sign, as they do in iron.", "In our tests r²SCAN made most magnetic metals' net moments too large, a few by over half. A weak moment can be several times too large, and even a large one may not be real.", "r²SCAN's large moments on Mn made several metals' volumes over 5% too large in our tests."], "caution": "Some of these results are doubtful; see the notes after them.", "values": {"magnetic_order": "ferromagnetic", "kind_of_order_is_decided_in_this_method": false, "net_moment_μB_per_formula_unit": 5.1, "magnetisation_T": 1.65, "site_moments_μB": {"Mn1": 3.14, "Mn2": 2.0, "P": -0.12}, "spin_polarisation_at_fermi_level_percent": -45, "list_of_orders": [{"order": "parallel spins", "energy_meV_per_magnetic_atom": 0}, {"order": "spins opposed in none of the Mn2–Mn2 pairs at 2.54 Å, none of the Mn1–Mn2 pairs at 2.68 Å and all at 2.77 Å", "energy_meV_per_magnetic_atom": 61}, {"order": "spins opposed in none of the Mn2–Mn2 pairs at 2.54 Å, all of the Mn1–Mn2 pairs at 2.68 Å and all at 2.77 Å", "energy_meV_per_magnetic_atom": 75}, {"order": "spins opposed in all of the Mn2–Mn2 pairs at 2.54 Å, none of the Mn1–Mn2 pairs at 2.68 Å and none at 2.77 Å", "energy_meV_per_magnetic_atom": 84}]}, "structure": {"cell": {"a": 6.092, "b": 3.322, "c": 7.111}, "sites": [["Mn", "4c", 0.0369, 0.25, 0.1644], ["Mn", "4c", 0.139, 0.25, 0.5637], ["P", "4c", 0.2605, 0.25, 0.8643]], "relaxed_in": "r²SCAN", "starting_structure": "a calculated one from the Open Quantum Materials Database"}, "ground_state": {"method": "r²SCAN", "program": "dft", "energy_above_hull_meV_per_atom": 0}, "notes_on_the_results": {"notes": ["By their coarse meshes of k-points, the list's energies can be several meV off.", "The polarisation is averaged over about 0.1 eV, and is negative since it favours the minority spin.", "The magnetic order is undecided, since the lowest states are too close to rank with confidence. One of them has a net moment of 1.0 μB per formula unit, and the values are for another.", "This is the lowest state found from 23 collinear starts. The list's distances and energies, per Mn, are from rougher runs with fewer k-points, on the structure relaxed from parallel spins. With the two compared states relaxed and with the full k-points, the best other state (spins opposed in none of the Mn2–Mn2 pairs at 2.54 Å, all of Mn1–Mn2 at 2.68 Å and all at 2.77 Å) lies 4.0 meV per Mn higher. The list leaves out further states, from +82 up.", "The best other state, which lay at +75 meV per Mn in the rougher runs, has relaxed into a structure that differs from the ground state's by a strain of up to 7.6% and shifts of up to 0.09 Å. A start with parallel spins that is relaxed from there reaches no clearly lower form."]}}